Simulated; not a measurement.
{"formula": "Tl2O2BrCl", "space_group": "Pmm2", "property": "refractive index and optical absorption", "method": {"name": "r²SCAN+rVV10 by independent particles, moved to HSE06's gap, without excitons, local fields, phonons or spin–orbit coupling", "program": "dft", "known_error": "In our tests on 54 crystals with direct gaps over 1.2 eV, it missed the refractive index measured below the gap by 3% on average, while Abbe numbers were about a quarter too high, and absorption near the edge was often only half the measured."}, "notes": ["Local fields would lower the index and the absorption most for light polarised perpendicular to its layers. In our tests on four layered semiconductors, that index less the one within the layers was 0.2 to 0.6 too high, so a large birefringence may be half the real one, and a small one many times too small or of the wrong sign. If p, d or f levels of Tl form a band edge, spin–orbit coupling mixes them, which can brighten a weak or forbidden transition, though not one that parity forbids, and can shrink the spread between polarisations.", "The onsets share the error of HSE06's gap. In our tests on 150 semiconductors to which it gave 1 to 4 eV, HSE06 missed the measured gap by 0.3 eV on average, and was up to about 1 eV too narrow in ionic ones."], "caution": "Some of these results are doubtful; see the notes after them.", "values": {"refractive_index_at_long_wavelengths": 2.22, "electronic_permittivity": 4.92, "refractive_index_at_589_nm": 2.47, "refractive_index_at_589_nm_by_polarisation": {"along a": 2.51, "along b": 2.43, "along c": 2.48}, "birefringence_at_long_wavelengths": 0.123, "birefringence_at_589_nm": 0.079, "abbe_number": null, "onset_of_direct_absorption_at_1_per_μm_eV": 2.05, "onset_above_band_gap_eV": 0.37, "onset_of_direct_absorption_at_10_per_μm_eV": 2.78, "direct_absorption_at_589_nm_per_μm": 1.2, "efficiency_of_an_ideal_solar_cell_0.5_μm_thick_by_direct_absorption_percent": 17.8}, "structure": {"cell": {"a": 3.731, "b": 4.181, "c": 8.426}, "sites": [["Tl", "1a", 0, 0, 0], ["Tl", "1d", 0.5, 0.5, 0.2537], ["Br", "1b", 0, 0.5, 0.4895], ["Cl", "1c", 0.5, 0, 0.7819], ["O", "1b", 0, 0.5, 0.0844], ["O", "1c", 0.5, 0, 0.1668]], "relaxed_in": "r²SCAN+rVV10", "starting_structure": "a calculated one from the Open Quantum Materials Database"}, "ground_state": {"method": "r²SCAN+rVV10", "program": "dft", "energy_above_hull_meV_per_atom": 1, "magnetic_order": "none"}, "notes_on_the_results": {"notes": ["Every transition is moved up by 0.63 eV, which makes the least direct gap 1.78 eV, as in HSE06. The band gap in HSE06 is 1.68 eV, and without phonons nothing is absorbed between the two.", "The transition across r²SCAN+rVV10's least direct gap, at Γ, is weak: its Kane energy 2|p|²/m is 0.14 eV, as a mean over polarisations (0.41 along a, 0.00 along b and 0.00 along c). The first transition at that point whose mean Kane energy is 1 eV or more lies 0.57 eV higher.", "Some polarisation reaches 1 per μm at 1.97 eV, and at 2.26 eV all of them do, a spread of 0.28 eV. By axis, it is first reached at 2.19 eV along a, 1.97 eV along b and 2.26 eV along c.", "Up to 9 eV, the mean ε₂, smoothed by 0.1 eV, has peaks of 4.0 at 5.2 eV, 3.7 at 6.7 eV, 4.9 at 7.6 eV and 3.8 at 8.2 eV.", "Light of 589 nm lies above the direct gap, so the index there is the real part of a complex one, which we haven't tested and which can change fast with the wavelength. The mean index rises by 0.1649 from 656 to 486 nm, for an Abbe number of 8.9, which doesn't count, since the crystal absorbs at or near those wavelengths.", "Sunlight (AM1.5G) offers 23.2 mA/cm² above the band gap of 1.68 eV, of which a film 500 nm thick on a mirror, with no reflection at its front, absorbs 14.2 by direct transitions. With only the radiative loss of a perfect absorber with that gap, a film's efficiency would be 17.8%.", "Spin–orbit coupling, which is left out, narrows the least direct gap by 0.05 eV, and may move the onsets by as much.", "The remaining notes are on the crystal's structure and ground state.", "At its size, the gap in r²SCAN+rVV10 is typically 20 to 40% too narrow, by our tests, and can be under half the real one."]}, "run_times": {"this_property": ["HSE06 single point with band energies (6 atoms, 120 k-points, bands at 5 k-points): 30 s on 16 vCPUs (Intel Xeon).", "r²SCAN+rVV10 single point with independent-particle optics (6 atoms, 144 k-points, 72-point k-mesh for the optics, 52 bands, k·p interpolation between the k-points): 37 s on 4 vCPUs (Intel Xeon).", "r²SCAN+rVV10 single point with independent-particle optics (6 atoms, 144 k-points, 1 k-point for the optics, 10 empty bands): 22 s on 4 vCPUs (Intel Xeon).", "Together these used 12 vCPU-minutes."]}}